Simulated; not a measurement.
{"formula": "MgMn2O4", "space_group": "I4_1/amd", "property": "Bader charges", "method": {"name": "r²SCAN+U (U = 1.7 eV on Mn), with Bader's analysis of the density", "program": "our DFT code", "known_error": "In our tests on over 100 crystals, our DFT code's and VASP's mean charges of an element differed by 0.01 e in the median, and by about 0.3 e at most, in perchlorates, where our DFT code's match a calculation with all the electrons."}, "notes": ["A Bader charge is not an oxidation state: in a salt it's usually smaller, and in an alloy it also counts how the atoms share the space.", "Our own script averages the atoms' charges, and gives any maximum of the density on a bond between two like atoms of a non-metal or metalloid to those atoms.", "The remaining notes are on the crystal's structure and ground state.", "In our tests on oxides, the gap in r²SCAN with a U missed measured ones by 0.5 eV on average, and was about as often too wide as too narrow.", "r²SCAN+U can choose the wrong magnetic order, or give one to a crystal that really has none."], "caution": "The crystal's structure or ground state is in some doubt; see the notes after the results.", "values": {"mean_charges_e": {"Mg": 1.75, "Mn": 1.81, "O": -1.34}, "mean_basin_volumes_Å3": {"Mg": 5.3, "Mn": 8.0, "O": 13.8}}, "structure": {"origin_choice": 2, "cell": {"a": 5.727, "c": 9.333}, "sites": [["Mg", "4a", 0, 0.75, 0.125], ["Mn", "8d", 0, 0, 0.5], ["O", "16h", 0, 0.0242, 0.2538]], "relaxed_in": "r²SCAN+U (U = 1.7 eV on Mn)", "starting_structure": "a measured one from the Crystallography Open Database"}, "ground_state": {"method": "r²SCAN+U", "program": "our DFT code", "energy_above_hull_meV_per_atom": 0, "magnetic_order": "antiferromagnetic"}, "notes_on_the_results": {"notes": ["The remaining notes are on the crystal's structure and ground state.", "In its magnetic order, a distortion strains the crystal by up to 0.4%, which is averaged out in the structure that is given."]}, "run_times": {"this_property": ["Our DFT code, r²SCAN+U single point with Bader charges (14 atoms, 245 k-points, spin-polarised): 13 s on 16 vCPUs (AMD EPYC)."]}}